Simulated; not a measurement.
{"formula": "C16H12CdN10S2", "space_group": "P-1", "property": "surface energy and band edges", "of": {"face": "(0 1 1)", "termination": "H, with CH at 0.70 Å beneath it as cut"}, "method": {"name": "r²SCAN+rVV10 on a slab, with HSE06 for the band edges that are marked so", "program": "dft", "known_error": "In our tests on ten faces, ionisation energies were on average 0.4 eV off in HSE06 and 0.8 in r²SCAN, and up to 1.1 and 1.7 too low (MgO), and seven faces' affinities 0.3 and 0.4 eV off on average, and up to 0.9 and 1.2; the surface energy is untested."}, "notes": ["The band edges are the crystal's own, and leave out the face's states in the gap.", "Layers, chains or molecules can stay where the learned potential left them, with forces under the limit, so the outer atoms' moves are unsure.", "The cut breaks no bond between nearest neighbours.", "The slab is bare and stoichiometric. A learned potential (PET-OMat) chose its cut and starting positions, from which r²SCAN+rVV10 relaxed it, with its middle held. A reconstruction may have been missed.", "The remaining notes are on the crystal's structure and ground state.", "The gap in r²SCAN+rVV10 is typically 20 to 30% too narrow, by our tests."], "caution": "Some of these results are doubtful; see the notes after them.", "values": {"surface_energy_J_per_m2": 0.16, "ionisation_energy_eV": 5.84, "electron_affinity_eV": 2.56, "ionisation_energy_hse06_eV": 6.3, "electron_affinity_hse06_eV": 2.15, "gap_at_face_eV": 2.93, "filled_surface_states_above_valence_top_eV": 0.14, "empty_surface_states_below_conduction_bottom_eV": 0.21, "tensile_surface_stress_averaged_over_directions_N_per_m": 0.0, "outer_atoms_move_out_from_slab_middle_A": {"H": -0.88}}, "structure": {"cell": {"a": 5.705, "b": 8.156, "c": 10.17, "alpha": 86.59, "beta": 80.99, "gamma": 90.79}, "sites": [["Cd", "1a", 0, 0, 0], ["C", "2i", 0.0106, 0.596, 0.6704], ["C", "2i", 0.0628, 0.3509, 0.8174], ["C", "2i", 0.0883, 0.2013, 0.4866], ["C", "2i", 0.1413, 0.7881, 0.4447], ["C", "2i", 0.158, 0.3003, 0.3714], ["C", "2i", 0.2408, 0.5034, 0.1134], ["C", "2i", 0.2921, 0.6766, 0.4944], ["C", "2i", 0.4615, 0.0542, 0.1632], ["N", "2i", 0.0519, 0.723, 0.0733], ["N", "2i", 0.0503, 0.5097, 0.213], ["N", "2i", 0.2293, 0.5816, 0.6064], ["N", "2i", 0.2447, 0.6303, 0.0282], ["N", "2i", 0.2895, 0.0722, 0.1149], ["H", "2i", 0.2015, 0.8633, 0.3539], ["H", "2i", 0.2137, 0.1183, 0.5232], ["H", "2i", 0.2205, 0.3087, 0.7579], ["H", "2i", 0.338, 0.2997, 0.3186], ["H", "2i", 0.3665, 0.4051, 0.1051], ["H", "2i", 0.4709, 0.66, 0.4427], ["S", "2i", 0.3023, 0.9634, 0.7658]], "relaxed_in": "r²SCAN+rVV10", "starting_structure": "a measured one from the Crystallography Open Database", "slab": {"atoms": 123, "thickness_A": 19.6, "surface_cell": {"a": 5.7, "b": 12.65, "gamma": 97.7}}}, "ground_state": {"method": "r²SCAN+rVV10", "program": "dft", "energy_above_hull_meV_per_atom": 259, "magnetic_order": "none"}, "notes_on_the_results": {"notes": ["Relaxing moves H atoms by up to 1.1 Å, so the values are of a face that has rearranged, and may no longer end as it was cut.", "The remaining notes are on the crystal's structure and ground state.", "Its volume ends 5% smaller than in the measured structure from which it began. The calculation leaves out thermal and zero-point expansion."]}, "run_times": {"this_property": ["The learned potential PET-OMat, first guess at the structure, which DFT may not use (41 atoms): 19 s on 4 vCPUs (AMD EPYC).", "The learned potential PET-OMat, screening and relaxations of candidate slabs, 4 runs: from 2.1 min (at most 128 atoms, 1 face) to 12 min (at most 128 atoms, 12 faces) on 16 vCPUs, summing to 24 min.", "r²SCAN+rVV10 relaxation in a fixed cell, 6 runs (6 k-points, cell with vacuum): from 41 s (123 atoms, 6 steps) to 3.2 min (123 atoms, 26 steps) on 16 vCPUs (Intel Xeon), summing to 11 min.", "r²SCAN+rVV10 single point, 13 runs: from 7 s (41 atoms, 24 k-points) to 47 s (123 atoms, 12 k-points, cell with vacuum) on 16 vCPUs (Intel Xeon), summing to 5.2 min.", "r²SCAN+rVV10 single point with band energies, 5 runs: from 5 s (41 atoms, 12 k-points, bands at 1 k-point) to 1.7 min (123 atoms, 8 k-points, bands at 22 k-points, cell with vacuum) on 16 vCPUs (Intel Xeon), summing to 4.8 min.", "HSE06 single point with band energies (41 atoms, 12 k-points, bands at 2 k-points): 37 s on 16 vCPUs (Intel Xeon).", "HSE06 single point, 3 runs (82 atoms, cell with vacuum): from 56 s (3 k-points) to 2.1 min (6 k-points) on 16 vCPUs (Intel Xeon), summing to 4.4 min.", "Together these used 13 vCPU-hours.", "These runs were for 3 cuts of its faces together."]}}